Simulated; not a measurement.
{"formula": "Zn2SiO4", "space_group": "Pbca", "property": "surface energy and band edges", "of": {"face": "(0 1 1)", "termination": "SiO, with O at 0.19 Å beneath it as cut"}, "method": {"name": "r²SCAN on a slab, with HSE06 for the band edges that are marked so", "program": "dft", "known_error": "In our tests on ten faces, ionisation energies were on average 0.4 eV off in HSE06 and 0.8 in r²SCAN, and up to 1.1 and 1.7 too low (MgO), and seven faces' affinities 0.3 and 0.4 eV off on average, and up to 0.9 and 1.2; the surface energy is untested."}, "notes": ["The band edges are the crystal's own, and leave out the face's states in the gap.", "The cut parts a slightly buckled plane of atoms, and a face that ends in the whole plane can have very different values.", "The cut breaks 9.0 Zn–O (1.94 to 1.99 Å) and 2.2 Si–O (1.65 Å) bonds per nm², for the two new faces together.", "The slab is bare and stoichiometric. A learned potential (PET-OMat) chose its cut and starting positions, from which r²SCAN relaxed it, with its middle held. A reconstruction may have been missed.", "The remaining notes are on the crystal's structure and ground state.", "The measured crystal that matches it was made under high pressure, and may be only metastable at normal pressure.", "A real form can lie above another if it is made at high pressure or temperature. DFT can also misrank two forms, as r²SCAN puts rutile above anatase, and hcp Co above bcc.", "The gap in r²SCAN is typically 20 to 30% too narrow, by our tests."], "caution": "Some of these results are doubtful; see the notes after them.", "structure": {"cell": {"a": 6.108, "b": 10.905, "c": 9.678}, "sites": [["Zn", "8c", 0.0563, 0.1594, 0.185], ["Zn", "8c", 0.1539, 0.5634, 0.9193], ["Si", "8c", 0.1371, 0.6246, 0.6196], ["O", "8c", 0.0758, 0.1359, 0.9814], ["O", "8c", 0.0971, 0.5132, 0.7301], ["O", "8c", 0.1495, 0.0987, 0.5231], ["O", "8c", 0.1686, 0.7511, 0.2148]], "relaxed_in": "r²SCAN", "starting_structure": "a measured one from the Crystallography Open Database", "slab": {"atoms": 168, "thickness_A": 21.7, "surface_cell": {"a": 6.11, "b": 14.58, "gamma": 90.0}}}, "values": {"surface_energy_J_per_m2": 0.96, "ionisation_energy_eV": 7.46, "electron_affinity_eV": 4.11, "ionisation_energy_hse06_eV": 8.34, "electron_affinity_hse06_eV": 3.69, "gap_at_face_eV": 2.62, "filled_surface_states_above_valence_top_eV": 0.73, "tensile_surface_stress_averaged_over_directions_N_per_m": 0.7, "outer_atoms_move_out_from_slab_middle_A": {"O": -0.1, "Si": -0.83}}, "ground_state": {"method": "r²SCAN", "program": "dft", "energy_above_hull_meV_per_atom": 45, "magnetic_order": "none"}, "notes_on_the_results": {"notes": ["Relaxing forms new Si–O bonds of 1.78 Å in place of severed ones.", "It moves Zn atoms by up to 1.6 Å, so the values are of a face that has rearranged, and may no longer end as it was cut.", "The remaining notes are on the crystal's structure and ground state.", "The crystal lies 45 meV per atom above another structure of this formula, a measured one (COD 9007627) in space group R-3."]}, "run_times": {"this_property": ["The learned potential PET-OMat, first guess at the structure, which DFT may not use (56 atoms): 13 s on 4 vCPUs (Intel Xeon).", "The learned potential PET-OMat, screening and relaxations of candidate slabs, 4 runs: from 4.3 min (at most 128 atoms, 1 face) to 18 min (at most 200 atoms, 6 faces) on 16 vCPUs (AMD EPYC), summing to 40 min.", "r²SCAN relaxation in a fixed cell, 6 runs (6 k-points, cell with vacuum): from 21 s (56 atoms, 5 steps) to 2.5 min (168 atoms, 7 steps) on 16 vCPUs (AMD EPYC), summing to 6.5 min.", "r²SCAN single point, 11 runs: from 12 s (56 atoms, 24 k-points) to 2.0 min (168 atoms, 8 k-points, cell with vacuum) on 16 vCPUs, summing to 6.5 min.", "r²SCAN single point (56 atoms, 4 k-points, cell with vacuum): 30 s on 4 vCPUs (AMD EPYC).", "r²SCAN single point with band energies, 4 runs: from 10 s (56 atoms, 18 k-points, bands at 1 k-point) to 4.0 min (168 atoms, 8 k-points, bands at 14 k-points, cell with vacuum) on 16 vCPUs (AMD EPYC), summing to 7.7 min.", "r²SCAN single point with band energies (56 atoms, 12 k-points, bands at 1 k-point): 21 s on 4 vCPUs (AMD EPYC).", "HSE06 single point with band energies (56 atoms, 12 k-points, bands at 1 k-point): 38 s on 32 vCPUs (AMD EPYC).", "HSE06 single point, 3 runs (cell with vacuum): from 64 s (56 atoms, 4 k-points) to 2.5 min (112 atoms, 4 k-points) on 16 vCPUs (AMD EPYC), summing to 5.0 min.", "Together these used 18 vCPU-hours.", "These runs were for 3 cuts of its faces together."]}}